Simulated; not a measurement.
{"formula": "CuAuSe4", "space_group": "P2_1/m", "property": "point defect", "of": {"defect": "I on Se's site", "site": ["Se", "2e", 0.6541, 0.25, 0.0675]}, "method": {"name": "r²SCAN supercell at one k-point, searched from several starting structures in PBEsol, corrected for its size, and set against HSE06's band edges", "program": "VASP 6.6.1, with our DFT code for the band edges and the permittivity, and pydefect 0.10.1 for the correction"}, "notes": ["Charges from +1 to −1 were calculated, in a supercell of 48 atoms whose images lie 11.0 Å apart. There, at one mean-value k-point, away from Γ, VASP relaxed twelve defect structures with PBEsol, and then, with r²SCAN, the best at each charge that the defect held. A relaxation stops, often at its first step in the second functional, once it is predicted to gain under 4 meV more in the first or 8 meV in the second, and that gain is counted. One that runs out of steps may have up to 50 meV left. The size correction (after Kumagai and Oba) uses a static permittivity of 12 to 22 by axis. Of three sites it is on the one that is lowest at a charge of +1, by 0.10 and 0.10 eV in PBEsol. Its other charges were started only there, and on another site its levels may differ.", "I₂ is taken as no richer than at 1000 K and 1 bar, and all else is at 0 K.", "Only the nearest neighbours are listed, so longer bonds may be left out.", "The remaining notes are on the crystal's structure and ground state.", "r²SCAN puts Cu's and Ag's filled d levels too high, so such a compound's gap is typically 0.6 to 1.1 eV too narrow, and can close."], "caution": "Some of these results are doubtful; see the notes after them.", "structure": {"cell": {"a": 4.488, "b": 7.453, "c": 8.124, "beta": 93.62}, "sites": [["Cu", "2e", 0.4605, 0.25, 0.3385], ["Au", "2a", 0, 0, 0], ["Se", "2e", 0.5676, 0.25, 0.632], ["Se", "2e", 0.6541, 0.25, 0.0675], ["Se", "4f", 0.1038, 0.4995, 0.3054]], "relaxed_in": "r²SCAN", "starting_structure": "a measured one from the Crystallography Open Database"}, "values": {"host_band_gap_eV": 0.48, "stable_charges": [1, 0], "further_charges_may_be_stable": true, "transition_levels": [{"charges": "+1/0", "above_valence_band_eV": 0.47, "below_conduction_band_eV": 0.02, "kind": "shallow donor"}], "formation_energy_with_fermi_level_at_valence_band_top_eV": {"+1": 1.33, "0": 1.79}, "formation_energy_with_fermi_level_in_mid_gap_eV": 1.57, "growth_for_these_energies": {"favours_the_defect": "most", "chemical_potentials_from_elements_at_0_K_eV": {"I": -1.06, "Se": -0.01}, "in_equilibrium_with": ["I₂ gas at 1000 K and 1 bar", "solid AuSe from the Materials Project", "solid CuSe from our own calculations"]}}, "ground_state": {"method": "r²SCAN", "program": "our DFT code", "energy_above_hull_meV_per_atom": 0, "magnetic_order": "none"}, "notes_on_the_results": {"notes": ["Aligned by the mean electrostatic potential, HSE06's valence-band top lies 0.36 eV below r²SCAN's, and its conduction-band bottom 0.02 eV above r²SCAN's, whose gap is 0.10 eV with the supercell's settings. These values leave out spin–orbit coupling, which widens the ground state's gap by 0.02 eV. Unless it is said below, a deep level stays put while those edges move, so its depth changes by that edge's shift.", "The level (+1/0) is shallow: no deeper state of its electron was found by a search that began in PBEsol, and a hydrogen-like model with a calculated band mass of 0.36 free-electron masses binds it by roughly 0.017 eV.", "At a charge of +1, it has 2 Au at 2.69 Å and 1 Cu at 2.72 Å, where Se had 1 Cu at 2.42 Å and 2 Au at 2.51 Å.", "At a charge of −1 the extra electrons spread widely from each of the search's usual starting structures that settled in PBEsol, whose conduction band lies too low. So four distorted starting structures were relaxed again at a k-point where that band lies 0.17 eV higher. None gave a settled structure with those electrons localised in the gap. A DX centre isn't ruled out.", "With the Fermi level at the valence-band top, the formation energy is 3.20 eV at a charge of −1. By these runs that charge is never stable, and in a larger cell the defect may not keep it."], "on_the_method": {"known_error": "Twenty donors' levels were 0.15 eV from measured ones on average, but the seven deeper than 0.1 eV were 0.4 off and the worst 1.4; formation energies were 0.5 eV off for Schottky and Frenkel pairs, nearly all in halides, and a like calculation of neutral oxygen vacancies was 0.8 eV off."}}, "run_times": {"this_property": ["Our DFT code, r²SCAN single point (12 atoms, 45 k-points): 13 s on 4 vCPUs (Intel Xeon).", "Our DFT code, HSE06 single point with band energies (12 atoms, 54 k-points, bands at 8 k-points): 5.4 min on 16 vCPUs (Intel Xeon).", "Our DFT code, HSE06 single point (12 atoms, 54 k-points): 2.1 min on 16 vCPUs (Intel Xeon).", "Our DFT code, r²SCAN single point with band energies (12 atoms, 72 k-points, bands at 4 k-points): 19 s on 4 vCPUs (Intel Xeon).", "Our DFT code, r²SCAN DFPT Γ-point phonons, permittivity and Born charges with their ground state (12 atoms, 160 k-points, further k-points of its own for the field's response): 6.1 min on 16 vCPUs (AMD EPYC).", "pydefect, finite-size charge corrections, 12 runs: 2 to 4 s each on 4 vCPUs, summing to 33 s.", "Its runs, timed or not, include those on the perfect crystal, and any on an element, but not those behind its hull of competing phases."]}}